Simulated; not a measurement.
{"formula": "AuAl5S8", "space_group": "F-43m", "property": "large polarons", "method": {"name": "r²SCAN, by Fröhlich's model and Feynman's solution of it, from the band masses, the Born charges and the vibrations at Γ", "program": "dft", "known_error": "In our tests on six simple semiconductors and halides, the electrons' coupling lay within 20% of the value that follows from measurements in five (listed by Devreese, arXiv:cond-mat/0004497) and was half of it in CuCl (whose measured phonon we took from memory), and holes, edges of d or f bands and compounds of Pb, Bi or Po weren't tested."}, "notes": ["Spin–orbit coupling is left out. Where an edge is made of the levels of Au, other than s levels, it can change that carrier's mass severalfold, and the other values change with the mass.", "Masses are in electron masses, at the polar phonons' energy from each band edge, and α is the Fröhlich coupling. The model leaves out short-range forces, which can trap a carrier whatever its α.", "Here k is in the reciprocal vectors of the cell that is given.", "The remaining notes are on the crystal's structure and ground state.", "The gap in r²SCAN is typically 20 to 30% too narrow, by our tests."], "structure": {"cell": {"a": 10.101}, "sites": [["Au", "4a", 0, 0, 0], ["Al", "4c", 0.25, 0.25, 0.25], ["Al", "16e", 0.6311, 0.6311, 0.6311], ["S", "16e", 0.3832, 0.3832, 0.3832], ["S", "16e", 0.8633, 0.8633, 0.8633]], "relaxed_in": "r²SCAN", "starting_structure": "a guess, made by putting other elements into another crystal's structure, and relaxing or resizing it with learned potentials"}, "values": {"electron_frohlich_coupling": 0.534, "electron_polaron_binding_meV": 29, "electron_polaron_mass_m_e": 0.3, "hole_frohlich_coupling": 1.17, "hole_polaron_binding_meV": 64, "hole_polaron_mass_m_e": 1.6, "mean_longitudinal_polar_phonon_meV": 54}, "ground_state": {"method": "r²SCAN", "program": "dft", "energy_above_hull_meV_per_atom": 51, "magnetic_order": "none"}, "notes_on_the_results": {"notes": ["ε∞ is 6.50 and ε₀ is 11.3, and 1/ε∞ − 1/ε₀, as a mean over directions, is 0.0652. The longitudinal polar modes that screen most lie at about 57 meV.", "Electrons, at Γ: the conductivity mass is 0.28, and α uses ⟨√m⟩² = 0.26. Summed over the polar modes, α is 0.53, and with a mean phonon of 54 meV the length √(ħ/2mω) is 16.4 Å. The polaron is bound by 29.0 meV, and its mass is 0.30.", "Holes, at a point near k = (0.39, 0.39, 0.06): the conductivity mass is 1.3, and α uses ⟨√m⟩² = 1.3. Summed over the polar modes, α is 1.17, and with a mean phonon of 54 meV the length √(ħ/2mω) is 7.5 Å. The polaron is bound by 63.9 meV, and its mass is 1.6. With the band's anisotropy, the coupling adds to the polaron's mass, to first order, as α = 1.45 would in a round band. By direction and band, the masses run from about 0.53 to 3.8 or more, so one mass stands for them only roughly.", "Each band within 0.12 eV of an edge is calculated out to 0.4 Å⁻¹ from it, and interpolated smoothly between the calculated directions. The conductivity mass is from the carriers' mean squared speed in those bands, by Boltzmann's weights. Their kT is set to two fifths of the phonons' energy, so that a parabolic band's current would be carried at that energy.", "For the coupling and the range of masses, a band is taken as a parabola in each direction, which understates α and the polaron's mass where it flattens further out. Where it doesn't reach the phonons' energy, the parabola is fitted where it comes nearest to that, and is rough. In the coupling, a split-off band counts by its Boltzmann factor at 300 K, or is left out if it's over 0.04 eV away and flat in some direction. A polaron's mass is the conductivity mass times the factor that Feynman's whole solution gives for the ellipsoid that best fits its band."]}, "run_times": {"this_property": ["r²SCAN DFPT Γ-point phonons, permittivity and Born charges with their ground state (14 atoms, 4×4×4 k-mesh, further k-points of its own for the field's response): 44 s on 16 vCPUs (Intel Xeon).", "r²SCAN single point with band energies, 2 runs (14 atoms, 4×4×4 k-mesh): 9 s (bands at 1 k-point) and 22 s (bands at 49 k-points) on 4 vCPUs (Intel Xeon).", "r²SCAN single point with band energies (14 atoms, 4×4×4 k-mesh, bands at 204 k-points): 26 s on 16 vCPUs (Intel Xeon).", "Together these used 21 vCPU-minutes."]}}